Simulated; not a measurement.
{"formula": "ZnZr2Se4", "space_group": "Fd-3m", "property": "band gap", "method": {"name": "HSE06, without phonons or spin–orbit coupling", "program": "dft", "known_error": "In our tests HSE06 closed several narrow gaps, of up to 0.3 eV, and an optical one of 0.75 eV. A zero can also be false where the real crystal has a lower symmetry."}, "notes": ["The calculation keeps the crystal's symmetry, so it could miss a gap that needs orbitals or charges to order, or atoms to pair."], "structure": {"origin_choice": 2, "cell": {"a": 10.991}, "sites": [["Zn", "8a", 0.125, 0.125, 0.125], ["Zr", "16d", 0.5, 0.5, 0.5], ["Se", "32e", 0.2523, 0.2523, 0.2523]], "relaxed_in": "r²SCAN", "starting_structure": "a calculated one from the Alexandria database"}, "values": {"band_gap_eV": 0.0}, "ground_state": {"method": "r²SCAN", "program": "dft", "energy_above_hull_meV_per_atom": 70, "band_gap_eV": 0.0, "magnetic_order": "none"}, "run_times": {"this_property": ["HSE06 single point with band energies (14 atoms, 4×4×4 k-mesh, bands at 3 k-points): 65 s on 16 vCPUs (Intel Xeon)."]}}